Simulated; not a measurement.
{"formula": "AsO2", "space_group": "P-1", "property": "orbital make-up of the electronic states", "method": {"name": "r²SCAN+rVV10, with Löwdin's projections of the states", "program": "our DFT code", "known_error": "In our tests on 61 crystals, our DFT code and VASP agreed within 0.05 eV on a centre and 1 point on a share nine times in ten, but another choice of orbitals often changes a share by 10 to 60% of itself, and typically moves a centre by 0.1 eV, or by 0.3 for an early metal's d and 0.7 for a metal's p."}, "notes": ["Our DFT code projects the states on free atoms' orbitals, made orthogonal by Löwdin's method, and our own script averages over energy, so counts and shares are approximate.", "A shell's centre is the mean energy of the middle 80% of its filled states, over all its element's atoms, and its marks are the means around their 10% and 90% points. Its count includes its share of the bonds, so a formally empty shell has one too.", "What a shell has below the lowest energy that is counted, as in the 2s bands of N, O and F, is left out, so its count can be short.", "Energies are from the valence-band top, and states are counted down to −12 eV, or −17 for As 4s. A shell may have gaps between its marks, so its centre is a mean and needn't be a level. Weight in a distant band can pull a mark far out, and the centre too.", "The shares of the highest filled and the lowest empty state are means over any states that are degenerate with them. Those within 0.3 eV can differ, since a flatter band nearby can outweigh that state.", "The rest of the states lies in shells that aren't named, such as most elements' outer s, or in no orbital, as between the atoms.", "The remaining notes are on the crystal's structure and ground state.", "The gap in r²SCAN+rVV10 is typically 20 to 30% too narrow, by our tests."], "structure": {"cell": {"a": 4.576, "b": 5.584, "c": 6.851, "alpha": 107.8, "beta": 105.63, "gamma": 94.79}, "sites": [["As", "2i", 0.0489, 0.1506, 0.2959], ["As", "2i", 0.4511, 0.507, 0.7943], ["O", "2i", 0.1939, 0.4294, 0.2391], ["O", "2i", 0.2454, 0.2274, 0.5808], ["O", "2i", 0.2846, 0.7229, 0.6703], ["O", "2i", 0.4291, 0.702, 0.0469]], "relaxed_in": "r²SCAN+rVV10", "starting_structure": "a calculated one from the Alexandria database"}, "values": {"filled_shells": {"As 4s": {"electrons_per_atom": 1.0, "centre_eV": -7.82, "lower_mark_eV": -11.8, "upper_mark_eV": -0.7}, "As 4p": {"electrons_per_atom": 1.4, "centre_eV": -4.7, "lower_mark_eV": -7.9, "upper_mark_eV": -1.0}, "O 2p": {"electrons_per_atom": 4.9, "centre_eV": -3.14, "lower_mark_eV": -7.6, "upper_mark_eV": -1.0}}, "shares_within_0.3_eV_of_the_valence_band_top_percent": {"O 2p": 66, "As 4s": 16, "As 4p": 16, "the rest": 2}, "shares_within_0.3_eV_of_the_conduction_band_bottom_percent": {"As 4p": 33, "O 2p": 27, "As 4s": 25, "the rest": 15}, "shares_of_the_highest_filled_state_percent": {"O 2p": 67, "As 4s": 17, "As 4p": 15, "the rest": 2}, "shares_of_the_lowest_empty_state_percent": {"As 4p": 36, "O 2p": 25, "As 4s": 23, "the rest": 16}}, "ground_state": {"method": "r²SCAN+rVV10", "program": "our DFT code", "energy_above_hull_meV_per_atom": 21, "magnetic_order": "none"}, "notes_on_the_results": {"notes": ["The remaining notes are on the crystal's structure and ground state.", "The crystal lies 21 meV per atom above another structure of this formula, a measured one (COD 9007637) in space group Pnma."]}, "run_times": {"this_property": ["Our DFT code, r²SCAN+rVV10 single point with density of states (12 atoms, 120 k-points, 1,287-point k-mesh for the density of states): 30 s on 16 vCPUs (AMD EPYC)."]}}